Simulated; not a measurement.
{"formula": "RhPSe", "space_group": "Pmn2_1", "property": "spin–orbit splittings at the band edges", "method": {"name": "r²SCAN with spin–orbit coupling", "program": "dft", "known_error": "In our tests on 11 semiconductors with no atom heavier than tellurium, r²SCAN's split-off energies were typically 5% under the measured ones (in Carrier and Wei, arXiv:cond-mat/0403409), while its gaps are usually too narrow, and its spin splittings have had only one test against measurement (Sakano et al., arXiv:1205.3005)."}, "notes": ["The bands, and so the gap, were made self-consistent with spin–orbit coupling, with no atom moved.", "Coordinates of k are in the reciprocal axes of the conventional cell."], "caution": "Some of these results are doubtful; see the notes after them.", "values": {"r²SCAN_gap_without_the_coupling_eV": 0.11, "r²SCAN_gap_with_the_coupling_eV": 0.06, "valence_top_at": "near k = (0, 0.42, 0)", "conduction_bottom_at": "zone-boundary point k = (0.5, 0, 0.5)", "valence_spin_splitting_meV": 26, "conduction_spin_splitting_meV": 0, "conduction_spin_splitting_coefficient_α_eV_Å": 0.1}, "structure": {"cell": {"a": 3.648, "b": 4.793, "c": 5.825}, "sites": [["Rh", "2a", 0, 0.225, 0], ["P", "2a", 0, 0.0468, 0.3744], ["Se", "2a", 0, 0.4387, 0.6117]], "relaxed_in": "r²SCAN", "starting_structure": "a calculated one from the Alexandria database"}, "ground_state": {"method": "r²SCAN", "program": "dft", "energy_above_hull_meV_per_atom": 45, "magnetic_order": "none"}, "notes_on_the_results": {"notes": ["r²SCAN's gap with the coupling, 0.06 eV, is well under HSE06's with spin–orbit coupling, 0.51, which can make the spin splittings many times too large.", "Without the coupling, neither edge is a threefold level that lies clear of the other bands, so no split-off energy is given.", "Spins at the valence edge: the band's two branches lie 26 meV apart. The edge lies 0.102 Å⁻¹ from the zone-boundary point k = (0, 0.5, 0), where time reversal makes them meet, and 101 meV higher than the band there. That is more than the splitting, so the edge has been moved by something else, and no linear coefficient describes it. Close to that point the band's branches part by 2αk, with α of 0.24 eV Å across [0 0 1] and next to nothing along it, which doesn't count as the edge's.", "Spins at the conduction edge: the band's two branches lie within 1 meV of each other. Near the zone-boundary point k = (0.5, 0, 0.5) they part by 2αk, with a linear coefficient α of 0.10 eV Å along [0 0 1] and next to nothing across it. The two branches carry next to no spin.", "The remaining notes are on the crystal's structure and ground state.", "The crystal lies 45 meV per atom above another structure of this formula, one from Alexandria in space group Pca2_1.", "Another structure of this formula, one from the Materials Project in space group P2_13, lies 25 meV per atom below the crystal.", "In r²SCAN, a gap as narrow as this crystal's is often half the real one, or less."]}, "run_times": {"this_property": ["r²SCAN+SOC single point with band energies (6 atoms, 144 k-points, with a search for the band edges over many further k-points): 14 s on 16 vCPUs (AMD EPYC)."]}}